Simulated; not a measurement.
{"formula": "KNpO2(CO3)", "space_group": "P6_3/mmc", "property": "relaxed structure and formation energy", "method": {"name": "r²SCAN", "program": "dft", "known_error": "On compounds of Pa to Cm in our tests, with or without rVV10, it missed over 50 measured formation enthalpies by 0.07 to 0.08 eV per atom and 147 volumes by 2.2% on average."}, "notes": ["A learned potential took the relaxation's first steps, and DFT finished it. No distortion of lower symmetry was looked for, except any that an order of spins or orbitals brings, so the crystal may be unstable against one.", "The values with spin–orbit coupling rest on a further run, with no atom moved and the spins started along c. All the others leave it out. With Pa to Cm we haven't tested the coupling's effect on the formation energy against measurement, and it can differ much between functionals and between programs.", "The hull is built from a list of measured and predicted phases of these elements, in the same method. Most of those were relaxed by a learned potential and then loosely by DFT, which in a few left the potential's cell as it was.", "In our tests the cohesive energies of Th to Cm missed by up to 1 eV per atom.", "A label such as O1 counts that element's sites, in the structure's order.", "The formation energy is relative to bcc K, α-Np, graphite and O₂ molecules.", "Our list of phases has no other structure of this formula, so none was compared.", "A partly filled 5f shell has several states in r²SCAN, and a calculation can end in one that is up to 0.1 eV per atom above the lowest, with another gap and another ranking of the magnetic orders.", "The moments on neptunium are the spins alone, without the orbital moment, which opposes the spin and is usually as large or larger. The real moments on neptunium, and their order, may be quite different, or they may vanish.", "Neptunium has no stable isotope, so this crystal is radioactive.", "Its gap is called direct or indirect in the zone of the magnetic cell, which is twice as large as the crystal's primitive cell and folds its bands. r²SCAN puts the filled 5f levels of neptunium too high and the empty ones too low, so the real gap may be much wider than r²SCAN's, as it was by 1.5 to 2 eV in our tests of three dioxides.", "r²SCAN can choose the wrong magnetic order, or give one to a crystal that really has none."], "caution": "Some of these results are doubtful; see the notes after them.", "values": {"formation_energy_eV_per_atom": -2.532, "energy_above_hull_meV_per_atom": 0, "cohesive_energy_eV_per_atom": 5.91, "band_gap_eV": 1.72, "gap_is_direct": false, "least_direct_gap_eV": 1.79, "density_g_per_cm3": 5.39, "volume_Å3_per_atom": 14.18, "magnetic_order": "antiferromagnetic", "kind_of_order_is_decided_in_this_method": false, "net_moment_μB_per_formula_unit": 0.0, "formation_energy_with_spin_orbit_eV_per_atom": -2.531, "band_gap_with_spin_orbit_eV": 1.63, "dimensions_of_bonding": 3, "is_polar": false, "nearest_neighbours_Å": {"C–O": 1.28, "Np–O": 1.82, "K–O": 3.01}, "neighbours": {"K": "12 O (6 at 3.01 and 6 at 3.03 Å) [KO₁₂ icosahedron]", "Np": "8 O (2 at 1.82 and 6 at 2.56 Å, the nearest two 180° apart) [distorted NpO₈ hexagonal bipyramid]", "C": "3 O at 1.28 Å", "O1": "1 Np at 1.82 Å and 3 K at 3.03 Å", "O2": "1 C at 1.28 Å, 2 Np at 2.56 Å and 2 K at 3.01 Å"}, "shortest_distances_of_other_pairs_Å": {"K–Np": 3.87}, "lowest_mixture_of_other_formulas": [{"formula": "K2C2O5", "space_group": "P2_1", "share_of_atoms": 0.422, "formation_energy_eV_per_atom": -1.768, "structure_is_from": "our own calculations"}, {"formula": "NpO2(CO3)", "space_group": "Imm2", "share_of_atoms": 0.219, "formation_energy_eV_per_atom": -2.336, "structure_is_by_analogy": true}, {"formula": "NpO2", "space_group": "Fm-3m", "share_of_atoms": 0.188, "formation_energy_eV_per_atom": -3.689, "structure_is_from": "the Materials Project"}, {"formula": "K2Np2O7", "space_group": "Imma", "share_of_atoms": 0.172, "formation_energy_eV_per_atom": -2.895, "structure_is_from": "Alexandria"}], "energy_above_that_mixture_meV_per_atom": -86}, "structure": {"cell": {"a": 5.112, "c": 10.027}, "sites": [["K", "2a", 0, 0, 0], ["Np", "2c", "1/3", "2/3", 0.25], ["C", "2d", "1/3", "2/3", 0.75], ["O", "4f", "1/3", "2/3", 0.069], ["O", "6h", 0.8117, 0.6234, 0.25]], "relaxed_in": "r²SCAN", "before_relaxation": {"source": "a calculated one, made by putting other elements into a structure from the Materials Project or the Crystallography Open Database and relaxing it with the learned potential PET-OMat", "space_group": "P6_3/mmc", "cell": {"a": 5.13, "c": 10.8}, "sites": [["K", "2a", 0, 0, 0], ["Np", "2c", "1/3", "2/3", 0.25], ["C", "2d", "1/3", "2/3", 0.75], ["O", "4f", "1/3", "2/3", 0.0792], ["O", "6h", 0.8125, 0.625, 0.25]]}}, "notes_on_the_results": {"notes": ["Through its 8 O, Np shares edges with 3 C, and corners with 6 Np. Through its 3 O, C shares edges with 3 Np. That count leaves out K.", "The relaxed crystal is itself among the listed phases, one built by analogy with a form of KPuCO₅.", "The magnetic order is undecided, since the lowest states are too close to rank with confidence.", "The gap depends on the order: in r²SCAN and on the same k-points, another state, with a net moment of 2.0 μB per formula unit, has a gap that is 0.12 eV narrower.", "In its magnetic order, a distortion strains the crystal by up to 0.3% and shifts atoms by up to 0.03 Å, which is averaged out in the structure that is given."]}, "run_times": {"relaxation_and_ground_state": ["The learned potential PET-OMat, first guess at the structure, which DFT may not use (16 atoms): 12 s on 4 vCPUs (Intel Xeon).", "r²SCAN single point, 11 runs (16 atoms): from 8 s (108 k-points, light settings) to 86 s (108 k-points, spin-polarised, light settings) on 4 vCPUs (Intel Xeon), summing to 5.8 min.", "r²SCAN single point, 25 runs (spin-polarised): from 11 s (16 atoms, 108 k-points, light settings) to 3.1 min (32 atoms, 72 k-points, light settings) on 16 vCPUs, summing to 17 min.", "r²SCAN relaxation, 8 runs (spin-polarised): from 21 s (16 atoms, 256 k-points, 2 steps) to 3.7 min (32 atoms, 24 k-points, 14 steps) on 16 vCPUs, summing to 14 min.", "r²SCAN single point with band energies, 3 runs (32 atoms, spin-polarised): from 32 s (15 k-points, bands at 11 k-points) to 1.8 min (96 k-points, bands at 51 k-points) on 16 vCPUs, summing to 3.8 min.", "r²SCAN+SOC single point with band energies (32 atoms, 15 k-points, bands at 11 k-points): 6.5 min on 16 vCPUs (AMD EPYC).", "Together these used 11 vCPU-hours."]}}